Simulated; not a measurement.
{"formula": "C14H10BrMnN2O3S", "space_group": "P-1", "property": "spin–orbit splittings at the band edges", "method": {"name": "r²SCAN with spin–orbit coupling", "program": "dft", "known_error": "In our tests on 11 semiconductors with no atom heavier than tellurium, r²SCAN's split-off energies were typically 5% under the measured ones (in Carrier and Wei, arXiv:cond-mat/0403409), while its gaps are usually too narrow, and its spin splittings have had only one test against measurement (Sakano et al., arXiv:1205.3005)."}, "notes": ["The bands, and so the gap, were made self-consistent with spin–orbit coupling, with no atom moved.", "The crystal has an inversion, which with time reversal keeps every level twofold, so no band's spins are split.", "Coordinates of k are in the reciprocal axes of the conventional cell.", "The remaining notes are on the crystal's structure and ground state.", "In a crystal of molecules, the gap in r²SCAN+rVV10 was typically 35 to 45% narrower than by G₀W₀ in our tests."], "values": {"r²SCAN_gap_without_the_coupling_eV": 2.26, "r²SCAN_gap_with_the_coupling_eV": 2.25, "valence_top_at": "zone-boundary point k = (−0.5, 0.5, 0.5)", "conduction_bottom_at": "near k = (0.44, −0.17, 0.34)", "valence_spin_splitting_meV": 0, "valence_spin_splitting_coefficient_α_eV_Å": 0, "conduction_spin_splitting_meV": 0, "conduction_spin_splitting_coefficient_α_eV_Å": 0}, "structure": {"cell": {"a": 6.617, "b": 8.262, "c": 13.561, "alpha": 91.02, "beta": 97.67, "gamma": 94.37}, "sites": [["N", "2i", 0.0027, 0.3185, 0.2382], ["N", "2i", 0.3111, 0.6343, 0.6719], ["H", "2i", 0.0032, 0.8376, 0.0196], ["H", "2i", 0.0576, 0.3068, 0.8476], ["H", "2i", 0.1835, 0.8974, 0.128], ["H", "2i", 0.2216, 0.1668, 0.2047], ["H", "2i", 0.2405, 0.9453, 0.0064], ["H", "2i", 0.3057, 0.2696, 0.7804], ["H", "2i", 0.2925, 0.5245, 0.4143], ["H", "2i", 0.374, 0.3508, 0.0919], ["H", "2i", 0.4018, 0.7556, 0.3105], ["H", "2i", 0.4857, 0.2781, 0.4212], ["Mn", "2i", 0.1321, 0.8255, 0.665], ["C", "2i", 0.0076, 0.5776, 0.1612], ["C", "2i", 0.0323, 0.0152, 0.3292], ["C", "2i", 0.0109, 0.2671, 0.4436], ["C", "2i", 0.0746, 0.5363, 0.7782], ["C", "2i", 0.1595, 0.2829, 0.1902], ["C", "2i", 0.1644, 0.8565, 0.0503], ["C", "2i", 0.1719, 0.5411, 0.1124], ["C", "2i", 0.2515, 0.5097, 0.7277], ["C", "2i", 0.2457, 0.3873, 0.1267], ["C", "2i", 0.2728, 0.959, 0.592], ["C", "2i", 0.3533, 0.3687, 0.7355], ["C", "2i", 0.4211, 0.5185, 0.373], ["C", "2i", 0.4717, 0.6196, 0.6228], ["C", "2i", 0.4814, 0.646, 0.3157], ["O", "2i", 0.0933, 0.3306, 0.5161], ["O", "2i", 0.1338, 0.9079, 0.3265], ["O", "2i", 0.3509, 0.0553, 0.5463], ["S", "2i", 0.2919, 0.6746, 0.0372], ["Br", "2i", 0.3671, 0.9492, 0.8164]], "relaxed_in": "r²SCAN+rVV10", "starting_structure": "a measured one from the Crystallography Open Database"}, "ground_state": {"method": "r²SCAN+rVV10", "program": "dft", "energy_above_hull_meV_per_atom": 267, "magnetic_order": "none"}, "notes_on_the_results": {"notes": ["Without the coupling, neither edge is a threefold level that lies clear of the other bands, so no split-off energy is given."]}, "run_times": {"this_property": ["r²SCAN single point, 2 runs (64 atoms): 25 s (18 k-points) and 33 s (60 k-points) on 16 vCPUs (Intel Xeon).", "r²SCAN single point with band energies, 2 runs (64 atoms, 18 k-points): 27 s (bands at 39 k-points) and 46 s (bands at 64 k-points) on 16 vCPUs (Intel Xeon).", "r²SCAN+SOC single point with band energies (64 atoms, 18 k-points, with a search for the band edges over many further k-points): 64 s on 16 vCPUs (Intel Xeon).", "Together these used 52 vCPU-minutes."]}}